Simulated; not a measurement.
{"formula": "PdPtSb4", "space_group": "P2_1/c", "property": "orbital make-up of the electronic states", "method": {"name": "r²SCAN, with Löwdin's projections of the states", "program": "our DFT code", "known_error": "In our tests on 61 crystals, our DFT code and VASP agreed within 0.05 eV on a centre and 1 point on a share nine times in ten, but another choice of orbitals often changes a share by 10 to 60% of itself, and typically moves a centre by 0.1 eV, or by 0.3 for an early metal's d and 0.7 for a metal's p."}, "notes": ["Our DFT code projects the states on free atoms' orbitals, made orthogonal by Löwdin's method, and our own script averages over energy, so counts and shares are approximate.", "A shell's centre is the mean energy of the middle 80% of its filled states, over all its element's atoms, and its marks are the means around their 10% and 90% points. Its count includes its share of the bonds, so a formally empty shell has one too.", "Energies are from the Fermi level, and states are counted down to −12 eV, or −17 for Sb 5s and Sb 5p. A shell may have gaps between its marks, so its centre is a mean and needn't be a level. Weight in a distant band can pull a mark far out, and the centre too.", "Densities of states are of both spins, and are converged to about 5%, except beside narrow peaks and in dips. Those at the Fermi level are averaged over about 0.1 eV, so beside a steep edge they take in its tail.", "The rest of the states lies in shells that aren't named, such as most elements' outer s, or in no orbital, as between the atoms. Most metals' empty p shells aren't projected on, so their neighbours' counts and shares take in part of that weight.", "These states are calculated without spin–orbit coupling, which would split Pt 5d and Sb 5p."], "values": {"filled_shells": {"Pd 4d": {"electrons_per_atom": 9.2, "centre_eV": -3.82, "lower_mark_eV": -5.3, "upper_mark_eV": -2.6}, "Pt 5d": {"electrons_per_atom": 8.9, "centre_eV": -3.97, "lower_mark_eV": -5.7, "upper_mark_eV": -2.5}, "Sb 5s": {"electrons_per_atom": 1.7, "centre_eV": -9.34, "lower_mark_eV": -11.5, "upper_mark_eV": -3.8}, "Sb 5p": {"electrons_per_atom": 3.3, "centre_eV": -3.21, "lower_mark_eV": -6.9, "upper_mark_eV": -0.7}}, "states_at_the_fermi_level_per_eV_per_atom": 0.2, "mean_states_per_eV_per_atom_in_ranges_from_the_fermi_level": {"−1.5 to 0 eV": 0.46, "−0.3 to 0 eV": 0.27, "0 to 0.3 eV": 0.13, "0 to 1.5 eV": 0.33}, "shares_at_the_fermi_level_percent": {"Sb 5p": 72, "Sb 5s": 8, "Pt 5d": 7, "Pd 4d": 7, "the rest": 6}, "states_at_the_fermi_level_per_eV_per_atom_of_its_element": {"Pd 4d": 0.079, "Pt 5d": 0.079, "Sb 5s": 0.023, "Sb 5p": 0.21}}, "structure": {"cell": {"a": 6.514, "b": 6.516, "c": 6.513, "beta": 90.2}, "sites": [["Pd", "2a", 0, 0, 0], ["Pt", "2d", 0.5, 0, 0.5], ["Sb", "4e", 0.1256, 0.1264, 0.3759], ["Sb", "4e", 0.3751, 0.6245, 0.3742]], "relaxed_in": "r²SCAN", "starting_structure": "a calculated one from the Alexandria database"}, "ground_state": {"method": "r²SCAN", "program": "our DFT code", "energy_above_hull_meV_per_atom": 3, "magnetic_order": "none"}, "notes_on_the_results": {"notes": ["Within 1.5 eV of the Fermi level the density of states, per eV and atom and averaged over about 0.1 eV, is highest (0.74) at −0.70 eV. Within 1.5 eV of the Fermi level it is lowest (0.13) at +0.10 eV."]}, "run_times": {"this_property": ["Our DFT code, r²SCAN single point with density of states (12 atoms, 6×6×6 k-mesh, 10×10×10 k-mesh for the density of states): 66 s on 16 vCPUs (AMD EPYC)."]}}